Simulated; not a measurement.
{"material": "amorphous TiO₂", "defect": "interstitial O", "method": "These results are calculated by density functional theory, in the hybrid HSE06 unless a key names another functional. The film is modelled by 6 periodic cells, with no surface, which were chosen from 8 for a low energy and a wide gap. First the learned potential PET-MAD-S 1.6 quenched them from the melt at about 50 K/ps, with springs to keep hot anions from pairing. r²SCAN then aged each by keeping whichever of over 100 local disturbances lowered it, and r²SCAN+rVV10 relaxed it to zero stress. Plain r²SCAN then relaxed its atoms once more. Each site is a random hollow of a cell. The film only relaxes about the defect, and isn't melted or annealed with it. The search can move the defect by a bond or more, and to another place at each charge. Our plane-wave PAW DFT code relaxed each charge at fixed volume and spin, first in r²SCAN (500 eV) from distorted starts and from the neighbouring charges' structures, and then in HSE06 (450 eV) from the best of those, at Γ. Spin–orbit coupling and zero-point motion are left out. Charged cells have Kumagai and Oba's correction, and vertical levels that of Gake et al., both in our own code, with the film's dielectric constants from perturbation theory in r²SCAN, at Γ in one to three of its cells.", "known_error": "In our tests, mostly on vacancies, H and main-group guests in oxides and nitrides, a site's thermodynamic level in HSE06 moved by 0.05 eV in VASP at the same structures (root mean square), by 0.2 in a cell four times as large, and by 0.2 with 60% more starts, which moved a mean of six sites by 0.1. Most hardly moved, and a few by 1 eV or more. Those starts moved HSE06's vertical levels by 0.4 eV, and formation energies in both HSE06 and r²SCAN by 0.2, apart from two sites in Si₃N₄. Where we compared them, HSE06's gaps of such cells lay from about 1.5 eV under measured ones (SiO₂ and AlN) to about 1 over (Nb₂O₅), so whether a level near an edge is in a real film's gap isn't settled.", "check_against_measurements": "In HSE06, eleven vertical levels in amorphous oxides were 0.9 eV from measured absorption, photoemission and detrapping energies (root mean square), which misses our bar of 0.6, though an absorption also has the attraction that these leave out. The error in a change was 1.2 eV, against 2.1 for predicting none. HSE06's thermodynamic levels in two silicate glasses failed against redox potentials in melts: under 80% of pairs were in order, and changes were worse than predicting none. A melt compensates each charge and these cells don't, and the errors follow the defect's charge, by about 1 eV for each unit.", "definitions": "A level is the Fermi level at which two relaxed charges are equal in energy, whatever barrier lies between them. A vertical level keeps the atoms of its first charge, and has no attraction between electron and hole. Each method's edges are its own highest filled and lowest empty levels of the same cell with nothing added. They can be tail states, and they and the film's own traps can lie on the miscoordinated atoms that a fast quench leaves. U is the level at which a charge gains an electron less that at which it loses one. It is given only at sites where every carrier is on or beside the defect, so its mean needn't be the difference of the mean levels. A carrier counts as spread if under about half of it lies in a sphere of 15 atoms' volume. So small a cell can't hold a shallow, hydrogen-like state. A state with no unpaired electron is spin-restricted. Each method has its own state of each charge, which is the lowest that it found, except that one with a spread carrier has to be 0.7 eV lower to count, and one with a carrier trapped elsewhere 0.5 eV. Charges that weren't tried can be lower, as the film itself can trap further carriers. A bond is any contact within 0.45 Å of the covalent radii's sum that no third atom bridges at over 80°. Formation energies have the Fermi level at the method's own valence edge, and exchange atoms with O₂ molecules. They leave out what the glass itself gained, where undoing the defect shows a gain. An atom's spin or share is that in its Voronoi cell.", "charges_tried": ["+1", "0", "−1", "−2"], "site": "4 of 6", "place_angstrom": [7.52, 9.97, 6.76], "the_host_cells_atoms_by_number_of_bonds_in_r2scan": {"O": {"2": 16, "3": 46, "4": 10}, "Ti": {"4": 2, "5": 7, "6": 22, "7": 5}}, "structure_before_relaxing_made_from_the_r2scan_host": {"lattice_angstrom": [[10.589, 0.21, 0.247], [0.209, 10.843, 0.093], [0.248, 0.098, 10.787]], "positions_angstrom": {"O1": [4.36, 4.48, 0.69], "O2": [4.4, 3.55, 3.91], "O3": [6.6, 5.68, 9.8], "O4": [8.26, 1.69, 6.59], "O5": [0.23, 1.23, 9.55], "O6": [7.53, 3.65, 0.26], "O7": [5.27, 7.75, 9.95], "O8": [6.3, 8.4, 4.4], "O9": [2.71, 1.0, 9.96], "O10": [9.65, 1.86, 1.42], "O11": [5.15, 6.38, 3.42], "O12": [9.17, 4.1, 5.79], "O13": [9.73, 1.47, 4.36], "O14": [2.16, 7.64, 7.29], "O15": [6.7, 1.44, 4.33], "O16": [5.92, 8.26, 1.43], "O17": [1.65, 4.91, 0.65], "O18": [1.21, 3.0, 5.16], "O19": [9.97, 8.36, 7.82], "O20": [5.02, 11.01, 8.32], "O21": [1.53, 2.36, 2.55], "O22": [9.52, 4.67, 0.93], "O23": [6.15, 6.33, 6.13], "O24": [5.36, 10.74, 5.59], "O25": [3.48, 8.51, 4.7], "O26": [8.58, 3.46, 3.26], "O27": [1.55, 10.95, 1.4], "O28": [8.72, 2.81, 9.04], "O29": [8.7, 8.13, 2.75], "O30": [2.65, 4.91, 3.05], "O31": [4.94, 8.17, 7.07], "O32": [1.84, 6.01, 9.26], "O33": [10.25, 10.26, 3.14], "O34": [4.23, 5.68, 8.46], "O35": [10.91, 2.48, 7.53], "O36": [5.1, 2.55, 6.89], "O37": [10.17, 9.68, 0.49], "O38": [9.34, 7.13, 9.93], "O39": [0.26, 6.91, 0.8], "O40": [6.67, 3.71, 5.25], "O41": [6.74, 1.2, 0.63], "O42": [2.88, 9.31, 10.65], "O43": [2.73, 1.71, 7.47], "O44": [11.11, 8.79, 5.41], "O45": [5.82, 2.89, 9.52], "O46": [7.45, 5.16, 7.65], "O47": [3.3, 1.69, 4.91], "O48": [8.9, 10.67, 8.82], "O49": [8.42, 9.99, 5.31], "O50": [7.3, 6.3, 1.31], "O51": [4.2, 1.84, 1.37], "O52": [4.95, 10.31, 0.23], "O53": [2.67, 10.22, 6.71], "O54": [0.58, 3.67, 9.79], "O55": [10.02, 5.3, 8.28], "O56": [1.89, 4.13, 7.5], "O57": [6.98, 10.3, 2.7], "O58": [10.8, 6.26, 3.55], "O59": [3.26, 3.32, 9.47], "O60": [7.68, 5.84, 3.73], "O61": [0.97, 5.72, 5.89], "O62": [1.43, 8.18, 2.59], "O63": [10.82, 11.07, 6.74], "O64": [1.62, 10.93, 4.31], "O65": [6.15, 3.85, 2.23], "O66": [8.93, 6.74, 6.02], "O67": [0.88, 9.55, 8.85], "O68": [3.35, 6.85, 1.35], "O69": [7.35, 7.69, 8.48], "O70": [3.64, 5.91, 5.79], "O71": [7.95, 9.17, 10.67], "O72": [3.68, 9.83, 2.31], "Ti73": [6.67, 10.25, 0.93], "Ti74": [4.72, 7.19, 5.14], "Ti75": [4.5, 4.93, 2.55], "Ti76": [3.33, 4.97, 10.17], "Ti77": [9.33, 1.34, 7.91], "Ti78": [10.54, 7.0, 5.12], "Ti79": [0.19, 1.1, 2.45], "Ti80": [3.29, 0.39, 0.86], "Ti81": [7.06, 7.41, 10.6], "Ti82": [7.59, 5.26, 5.56], "Ti83": [10.26, 8.7, 2.05], "Ti84": [9.67, 3.01, 10.75], "Ti85": [5.87, 6.61, 8.03], "Ti86": [2.47, 3.14, 3.86], "Ti87": [4.48, 9.92, 6.96], "Ti88": [1.69, 1.22, 5.97], "Ti89": [2.62, 5.83, 7.33], "Ti90": [1.63, 6.22, 1.99], "Ti91": [8.24, 2.57, 4.84], "Ti92": [4.11, 8.37, 0.59], "Ti93": [1.15, 9.03, 7.07], "Ti94": [7.24, 4.03, 9.18], "Ti95": [2.43, 9.41, 3.56], "Ti96": [5.74, 2.72, 0.76], "Ti97": [8.95, 6.79, 8.0], "Ti98": [1.48, 10.5, 10.35], "Ti99": [6.82, 10.24, 4.49], "Ti100": [10.8, 4.31, 6.84], "Ti101": [9.6, 9.2, 9.55], "Ti102": [10.9, 5.87, 10.48], "Ti103": [1.59, 2.42, 8.87], "Ti104": [5.2, 2.29, 5.07], "Ti105": [4.44, 1.93, 8.4], "Ti106": [7.01, 7.44, 2.92], "Ti107": [10.11, 10.49, 5.02], "Ti108": [7.96, 4.62, 2.05], "O109": [7.52, 9.97, 6.76]}}, "gap_in_hse06_ev": 4.23, "gap_in_r2scan_ev": 2.96, "levels": [{"charges": "+1/0", "above_valence_edge_in_hse06_ev": 2.06, "below_conduction_edge_in_hse06_ev": 2.18, "above_valence_edge_in_r2scan_ev": 1.16}, {"charges": "0/−1", "above_valence_edge_in_hse06_ev": 2.62, "below_conduction_edge_in_hse06_ev": 1.62, "above_valence_edge_in_r2scan_ev": 1.67}, {"charges": "−1/−2", "above_valence_edge_in_hse06_ev": 3.51, "below_conduction_edge_in_hse06_ev": 0.72, "above_valence_edge_in_r2scan_ev": 2.95, "notes_on_hse06": ["Here a carrier lies mainly on the film's atoms beyond the defect's first neighbours at charge −2, in a trap that the film has anyway or that the defect made, or the defect has moved."]}], "vertical_levels": [{"from_charge": "+1", "to_charge": "0", "above_valence_edge_in_hse06_ev": 3.6, "below_conduction_edge_in_hse06_ev": 0.63}, {"from_charge": "−1", "to_charge": "−2", "above_valence_edge_in_hse06_ev": 3.54, "below_conduction_edge_in_hse06_ev": 0.69}], "u_by_charge_in_hse06_ev": {"0": 0.56}, "states_in_hse06": [{"charge": "+1", "unpaired_electrons": 1, "carriers": "on or beside the defect", "lowest_of_the_charges_tried_at_fermi_levels": "below 2.06 eV", "formation_energy_in_hse06_ev": -0.72, "formation_energy_in_r2scan_ev": -0.08, "correction_included_in_hse06_ev": 0.12, "bonds_of_the_added_O": "O at 1.29, Ti at 2.10 Å", "O_atoms_that_moved_over_1.2_angstrom_and_may_have_moved_the_defect": 1, "new_bonds_between_anions": ["O4–O109 at 1.29 Å"], "atoms_with_most_spin": [{"atom": "O109", "spin": 0.59}, {"atom": "O4", "spin": 0.4, "from_the_added_atom_angstrom": 1.3, "bonds": "O at 1.29, Ti at 2.00, Ti at 2.18 Å"}], "unpaired_electrons_tried_in_either_method": [1, 3], "starts": {"HSE06": 1, "r²SCAN": 24}, "largest_force_ev_per_angstrom": 0.05, "relaxed_positions_of_atoms_that_moved_over_0.15_angstrom": {"O4": [8.37, 1.8, 6.6], "O26": [8.56, 3.44, 3.09], "O48": [9.04, 10.56, 8.94], "O55": [9.93, 5.22, 8.15], "Ti77": [9.44, 1.27, 8.2], "Ti91": [8.24, 2.65, 4.59], "Ti101": [9.7, 9.07, 9.66], "Ti108": [7.87, 4.69, 1.95], "O109": [7.71, 12.11, 7.47]}}, {"charge": "0", "unpaired_electrons": 0, "carriers": "on or beside the defect", "lowest_of_the_charges_tried_at_fermi_levels": "above 2.06 eV and below 2.62 eV", "formation_energy_in_hse06_ev": 1.34, "formation_energy_in_r2scan_ev": 1.08, "bonds_of_the_added_O": "O at 1.44, Ti at 2.03, Ti at 2.08, Ti at 2.12 Å", "O_atoms_that_moved_over_1.2_angstrom_and_may_have_moved_the_defect": 1, "new_bonds_between_anions": ["O15–O109 at 1.44 Å"], "unpaired_electrons_tried_in_either_method": [0, 2], "starts": {"HSE06": 3, "r²SCAN": 22}, "largest_force_ev_per_angstrom": 0.021, "relaxed_positions_of_atoms_that_moved_over_0.15_angstrom": {"O15": [5.83, 1.34, 3.59], "O24": [5.35, 10.5, 5.63], "O57": [7.12, 10.07, 2.68], "Ti91": [8.44, 2.72, 4.88], "Ti104": [5.16, 2.44, 5.0], "O109": [7.08, 12.16, 4.68]}}, {"charge": "−1", "unpaired_electrons": 1, "carriers": "on or beside the defect", "lowest_of_the_charges_tried_at_fermi_levels": "above 2.62 eV and below 3.51 eV", "formation_energy_in_hse06_ev": 3.95, "formation_energy_in_r2scan_ev": 2.75, "correction_included_in_hse06_ev": -0.05, "bonds_of_the_added_O": "Ti at 1.94, Ti at 1.94, Ti at 1.99 Å", "O_atoms_that_moved_over_1.2_angstrom_and_may_have_moved_the_defect": 2, "atoms_with_most_spin": [{"atom": "O15", "spin": 0.79, "from_the_added_atom_angstrom": 2.1, "bonds": "Ti at 1.95, Ti at 2.09 Å"}, {"atom": "O109", "spin": 0.21}], "other_minima": [{"uncorrected_energy_over_this_in_hse06_ev": 0.11, "unpaired_electrons": 1}], "unpaired_electrons_tried_in_either_method": [1], "starts": {"HSE06": 2, "r²SCAN": 24}, "largest_force_ev_per_angstrom": 0.043, "relaxed_positions_of_atoms_that_moved_over_0.15_angstrom": {"O15": [5.23, 0.85, 3.5], "O24": [5.47, 10.51, 5.81], "O29": [8.9, 7.99, 2.94], "O36": [5.16, 2.41, 6.79], "O41": [6.72, 1.13, 0.77], "O51": [4.14, 1.9, 1.13], "O57": [7.23, 9.93, 2.67], "O58": [10.87, 6.13, 3.6], "O68": [3.27, 6.96, 1.43], "Ti87": [4.48, 9.85, 7.1], "Ti91": [8.38, 2.65, 4.85], "Ti104": [5.26, 2.21, 4.9], "O109": [7.17, 12.23, 4.56]}}, {"charge": "−2", "unpaired_electrons": 2, "carriers": "some trapped elsewhere in the film", "lowest_of_the_charges_tried_at_fermi_levels": "above 3.51 eV", "formation_energy_in_hse06_ev": 7.47, "formation_energy_in_r2scan_ev": 5.7, "correction_included_in_hse06_ev": -0.04, "bonds_of_the_added_O": "Ti at 1.93, Ti at 1.98, Ti at 1.98 Å", "O_atoms_that_moved_over_1.2_angstrom_and_may_have_moved_the_defect": 2, "atoms_with_most_spin": [{"atom": "Ti88", "spin": 0.86, "from_the_added_atom_angstrom": 5.5, "bonds": "O at 2.01, O at 2.03, O at 2.10, O at 2.14, O at 2.14, O at 2.19, O at 2.24 Å"}, {"atom": "O15", "spin": 0.77, "from_the_added_atom_angstrom": 2.0, "bonds": "Ti at 1.95, Ti at 2.07 Å"}, {"atom": "O109", "spin": 0.23}], "other_minima": [{"uncorrected_energy_over_this_in_hse06_ev": 0.28, "unpaired_electrons": 2}], "unpaired_electrons_tried_in_either_method": [0, 2], "starts": {"HSE06": 2, "r²SCAN": 12}, "largest_force_ev_per_angstrom": 0.039, "relaxed_positions_of_atoms_that_moved_over_0.15_angstrom": {"O4": [8.37, 1.8, 6.64], "O15": [5.3, 0.91, 3.46], "O18": [1.24, 3.14, 5.16], "O24": [5.43, 10.51, 5.77], "O29": [8.89, 7.99, 2.9], "O36": [5.22, 2.43, 6.77], "O51": [4.14, 1.9, 1.13], "O57": [7.21, 9.91, 2.66], "Ti91": [8.4, 2.66, 4.87], "Ti104": [5.25, 2.25, 4.87], "Ti105": [4.49, 1.96, 8.27], "Ti106": [7.06, 7.59, 2.92], "O109": [7.2, 12.23, 4.59]}}]}